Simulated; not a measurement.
{"formula": "CaNiUS3", "space_group": "Cmcm", "property": "Bader charges", "method": {"name": "r²SCAN, with Bader's analysis of the density", "program": "our DFT code", "known_error": "In our tests on over 100 crystals, our DFT code's and VASP's mean charges of an element differed by 0.01 e in the median, and by about 0.3 e at most, in perchlorates, where our DFT code's match a calculation with all the electrons."}, "notes": ["A Bader charge is not an oxidation state: in a salt it's usually smaller, and in an alloy it also counts how the atoms share the space.", "Our own script averages the atoms' charges, and gives any maximum of the density on a bond between two like atoms of a non-metal or metalloid to those atoms.", "The values leave out spin–orbit coupling.", "The remaining notes are on the crystal's structure and ground state.", "A partly filled 5f shell has several states in r²SCAN, and a calculation can end in one that is up to 0.1 eV per atom above the lowest, with another gap and another ranking of the magnetic orders.", "The ground state's moments on uranium are the spins alone, without the orbital moments that spin–orbit coupling brings. The real moments on uranium, and their order, may be quite different, or they may vanish.", "r²SCAN puts the filled 5f levels of uranium too high and the empty ones too low, so the real gap may be much wider than r²SCAN's.", "r²SCAN can choose the wrong magnetic order, or give one to a crystal that really has none."], "values": {"mean_charges_e": {"Ca": 1.53, "Ni": 0.21, "U": 1.94, "S": -1.22}, "mean_basin_volumes_Å3": {"Ca": 13.7, "Ni": 12.9, "U": 19.3, "S": 25.2}}, "structure": {"cell": {"a": 3.822, "b": 12.449, "c": 10.219}, "sites": [["Ca", "4c", 0, 0.2516, 0.25], ["Ni", "4c", 0, 0.5232, 0.25], ["U", "4a", 0, 0, 0], ["S", "4c", 0, 0.9213, 0.25], ["S", "8f", 0, 0.3577, 0.5821]], "relaxed_in": "r²SCAN", "starting_structure": "a calculated one from the Alexandria database"}, "ground_state": {"method": "r²SCAN", "program": "our DFT code", "energy_above_hull_meV_per_atom": 33, "magnetic_order": "ferrimagnetic"}, "run_times": {"this_property": ["Our DFT code, r²SCAN single point with Bader charges (12 atoms, 180 k-points, spin-polarised): 79 s on 16 vCPUs (Intel Xeon)."]}}